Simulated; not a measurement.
{"formula": "SiC", "space_group": "R3m", "property": "spin–orbit splittings at the band edges", "method": {"name": "r²SCAN with spin–orbit coupling", "program": "our DFT code", "known_error": "In our tests on 11 semiconductors with no atom heavier than tellurium, r²SCAN's split-off energies were typically 5% under the measured ones (in Carrier and Wei, arXiv:cond-mat/0403409), while its gaps are usually too narrow, and its spin splittings have had only one test against measurement (Sakano et al., arXiv:1205.3005)."}, "notes": ["The bands, and so the gap, were made self-consistent with spin–orbit coupling, with no atom moved.", "Coordinates of k are in the reciprocal axes of the conventional cell.", "The remaining notes are on the crystal's structure and ground state.", "The gap in r²SCAN is typically 20 to 30% too narrow, by our tests."], "caution": "The crystal's structure or ground state is in some doubt; see the notes after the results.", "structure": {"cell": {"a": 3.078, "c": 128.457}, "sites": [["Si", "3a", 0, 0, 0], ["Si", "3a", 0, 0, 0.0392], ["Si", "3a", 0, 0, 0.0784], ["Si", "3a", 0, 0, 0.1177], ["Si", "3a", 0, 0, 0.1569], ["Si", "3a", 0, 0, 0.1961], ["Si", "3a", 0, 0, 0.2353], ["Si", "3a", 0, 0, 0.2745], ["Si", "3a", 0, 0, 0.3138], ["Si", "3a", 0, 0, 0.3922], ["Si", "3a", 0, 0, 0.4706], ["Si", "3a", 0, 0, 0.549], ["Si", "3a", 0, 0, 0.6275], ["Si", "3a", 0, 0, 0.6863], ["Si", "3a", 0, 0, 0.7647], ["Si", "3a", 0, 0, 0.8432], ["Si", "3a", 0, 0, 0.9216], ["C", "3a", 0, 0, 0.0147], ["C", "3a", 0, 0, 0.0539], ["C", "3a", 0, 0, 0.0931], ["C", "3a", 0, 0, 0.1324], ["C", "3a", 0, 0, 0.1716], ["C", "3a", 0, 0, 0.2108], ["C", "3a", 0, 0, 0.25], ["C", "3a", 0, 0, 0.2892], ["C", "3a", 0, 0, 0.3285], ["C", "3a", 0, 0, 0.4069], ["C", "3a", 0, 0, 0.4854], ["C", "3a", 0, 0, 0.5638], ["C", "3a", 0, 0, 0.6422], ["C", "3a", 0, 0, 0.701], ["C", "3a", 0, 0, 0.7795], ["C", "3a", 0, 0, 0.8579], ["C", "3a", 0, 0, 0.9363]], "relaxed_in": "r²SCAN", "starting_structure": "a measured one from the Crystallography Open Database"}, "values": {"r²SCAN_gap_without_the_coupling_eV": 2.41, "r²SCAN_gap_with_the_coupling_eV": 2.4, "valence_top_at": "Γ", "conduction_bottom_at": "zone-boundary point k = (0, 0.5, 1)", "valence_spin_splitting_meV": 0, "valence_spin_splitting_coefficient_α_eV_Å": "under 0.05", "conduction_spin_splitting_meV": 0, "conduction_spin_splitting_coefficient_α_eV_Å": "under 0.05"}, "measured": ["Measured on SiC (6H): band gap 3.0 eV (indirect, approximate).", "Measured on SiC (6H, P63mc): band gap 3.0 eV (298 K).", "Measured on SiC (phase not stated): band gap 2.86 eV (298 K, one of two polymorphs)."], "ground_state": {"method": "r²SCAN", "program": "our DFT code", "energy_above_hull_meV_per_atom": 0, "magnetic_order": "none"}, "notes_on_the_results": {"notes": ["Without the coupling, neither edge is a threefold level that lies clear of the other bands, so no split-off energy is given.", "Spins at the valence edge: the band's two branches lie within 1 meV of each other. Near Γ they have no splitting that is linear in k, or one with a coefficient under 0.05 eV Å.", "Spins at the conduction edge: the band's two branches lie within 1 meV of each other. Near the zone-boundary point k = (0, 0.5, 1) they have no splitting that is linear in k, or one with a coefficient under 0.05 eV Å.", "The remaining notes are on the crystal's structure and ground state.", "Another structure of this formula is level with the crystal within the error of its estimate. The estimate rests on a stored DFT result in VASP's r²SCAN, shifted by a fit to the scale of our DFT code's r²SCAN. Only the shift depends on a structure that a learned potential relaxed."]}, "run_times": {"this_property": ["Our DFT code, r²SCAN+SOC single point with band energies (34 atoms, 64 k-points, with a search for the band edges over many further k-points): 87 s on 16 vCPUs (AMD EPYC)."]}}